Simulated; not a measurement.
{"formula": "Rb2SrInSb2", "space_group": "Ibam", "property": "orbital make-up of the electronic states", "method": {"name": "r²SCAN+rVV10, with Löwdin's projections of the states", "program": "our DFT code", "known_error": "In our tests on 61 crystals, our DFT code and VASP agreed within 0.05 eV on a centre and 1 point on a share nine times in ten, but another choice of orbitals often changes a share by 10 to 60% of itself, and typically moves a centre by 0.1 eV, or by 0.3 for an early metal's d and 0.7 for a metal's p."}, "notes": ["Our DFT code projects the states on free atoms' orbitals, made orthogonal by Löwdin's method, and our own script averages over energy, so counts and shares are approximate.", "A shell's centre is the mean energy of the middle 80% of its filled states, over all its element's atoms, and its marks are the means around their 10% and 90% points. Its count includes its share of the bonds, so a formally empty shell has one too.", "Energies are from the Fermi level, and states are counted down to −17 eV. A shell may have gaps between its marks, so its centre is a mean and needn't be a level. Weight in a distant band can pull a mark far out, and the centre too.", "Densities of states are of both spins, and are converged to about 5%, except beside narrow peaks and in dips. Those at the Fermi level are averaged over about 0.1 eV, so beside a steep edge they take in its tail.", "The empty d shell of Rb isn't projected on, though those of Ca, Sr and Ba are. So the other atoms' figures take in part of that weight, and can read up to about a fifth higher than they would beside one of those three.", "The rest of the states lies in shells that aren't named, such as most elements' outer s, or in no orbital, as between the atoms. Most metals' empty p shells aren't projected on, so their neighbours' counts and shares take in part of that weight.", "The empty d shell of Sr is projected on for the shares, and not for the counts.", "The d shell of Sr is wide enough to take in part of the neighbours' states, so its weight at the Fermi level can be too high.", "These states are calculated without spin–orbit coupling, which would split In 5p, Rb 4p and Sb 5p."], "values": {"filled_shells": {"Rb 4p": {"electrons_per_atom": 6.0, "centre_eV": -13.0, "lower_mark_eV": -13.1, "upper_mark_eV": -12.9}, "In 5s": {"electrons_per_atom": 1.5, "centre_eV": -4.97, "lower_mark_eV": -8.4, "upper_mark_eV": -0.2}, "In 5p": {"electrons_per_atom": 1.8, "centre_eV": null, "lower_mark_eV": null, "upper_mark_eV": -2.0}, "Sb 5s": {"electrons_per_atom": 1.7, "centre_eV": -9.24, "lower_mark_eV": -9.8, "upper_mark_eV": -7.0}, "Sb 5p": {"electrons_per_atom": 4.3, "centre_eV": -2.2, "lower_mark_eV": -4.1, "upper_mark_eV": -1.4}}, "states_at_the_fermi_level_per_eV_per_atom": 0.28, "mean_states_per_eV_per_atom_in_ranges_from_the_fermi_level": {"−1.5 to 0 eV": 0.11, "−0.3 to 0 eV": 0.4, "0 to 0.3 eV": 0.31, "0 to 1.5 eV": 0.48}, "shares_at_the_fermi_level_percent": {"Sb 5p": 38, "In 5s": 26, "Sr 4d": 11, "In 5p": 4, "Sb 5s": 3, "the rest": 19}, "states_at_the_fermi_level_per_eV_per_atom_of_its_element": {"Sr 4d": 0.18, "In 5s": 0.44, "In 5p": 0.068, "Sb 5s": 0.023, "Sb 5p": 0.32}}, "structure": {"cell": {"a": 7.384, "b": 17.042, "c": 7.652}, "sites": [["Rb", "8j", 0.2329, 0.3211, 0], ["Sr", "4a", 0, 0, 0.25], ["In", "4b", 0.5, 0, 0.25], ["Sb", "8j", 0.2323, 0.6034, 0]], "relaxed_in": "r²SCAN+rVV10", "starting_structure": "a calculated one from the Alexandria database"}, "ground_state": {"method": "r²SCAN+rVV10", "program": "our DFT code", "energy_above_hull_meV_per_atom": 90, "magnetic_order": "none"}, "notes_on_the_results": {"notes": ["Part of In 5p lies far down, among the s bands, which pull its lower mark down to −9.3 eV, and can pull its centre too, which comes out at −3.81 eV, so neither is given as a value.", "Within 1.5 eV of the Fermi level the density of states, per eV and atom and averaged over about 0.1 eV, is highest (0.97) at +1.20 eV. Unaveraged, it is under 0.002, as in a gap or a very light band, from about −1.52 to −0.62 eV."]}, "run_times": {"this_property": ["Our DFT code, r²SCAN+rVV10 single point with density of states, 2 runs (12 atoms, 6×6×6 k-mesh, 10×10×10 k-mesh for the density of states): 92 s to 1.9 min each on 16 vCPUs (Intel Xeon).", "Of these, the runs added for the analysis of the shells (methods run: r²SCAN+rVV10) used 30 vCPU-minutes.", "Of these, the runs added for the analysis of the Fermi level (methods run: r²SCAN+rVV10) used 25 vCPU-minutes.", "A calculation may also rest on runs that weren't added for it."]}}